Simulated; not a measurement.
{"formula": "Ca11Re4O24", "space_group": "I4_1", "property": "plasma frequency and Fermi velocity", "method": {"name": "r²SCAN", "program": "The DFT code and BoltzTraP2 26.3.1", "known_error": "In our tests on 28 metals, its plasma frequencies missed the measured ones by 13% in the median and were mostly too high, most of all in the magnets Fe and FeSn, at 1.7 and 2.6 times the measured."}, "notes": ["BoltzTraP2 interpolated the bands from 87 irreducible k-points. The sums over the Fermi surface are at 300 K, without spin–orbit coupling. The plasma frequency is Drude's, unscreened. All electrons are taken to have one mean free path λ, which isn't calculated. Correlations that make electrons heavier are left out.", "These are the figures of the magnetic order that is given, and can change much with that order.", "The remaining notes are on the crystal's structure and ground state.", "Without a U, r²SCAN can turn an insulating oxide or halide with moments into a metal.", "The magnetic orders were compared without spin–orbit coupling, which is strong on Re, and can change which is lowest.", "r²SCAN can give a metal moments that are too large, or that the real one lacks, and can choose the wrong order."], "caution": "The crystal's structure or ground state is in some doubt; see the notes after the results.", "structure": {"cell": {"a": 11.023, "c": 16.282}, "sites": [["Ca", "4a", 0, 0, 0], ["Ca", "4a", 0, 0, 0.2098], ["Ca", "4a", 0, 0, 0.5107], ["Ca", "8b", 0.0182, 0.2787, 0.0849], ["Ca", "8b", 0.0186, 0.7816, 0.6743], ["Ca", "8b", 0.1986, 0.2689, 0.5161], ["Ca", "8b", 0.201, 0.7681, 0.2469], ["Re", "8b", 0.0009, 0.2486, 0.8796], ["Re", "8b", 0.0001, 0.2412, 0.3805], ["O", "8b", 0.0122, 0.1945, 0.2665], ["O", "8b", 0.0131, 0.708, 0.4949], ["O", "8b", 0.0841, 0.6707, 0.9636], ["O", "8b", 0.0869, 0.1694, 0.7955], ["O", "8b", 0.1045, 0.3824, 0.8602], ["O", "8b", 0.1042, 0.883, 0.8993], ["O", "8b", 0.1023, 0.6844, 0.8007], ["O", "8b", 0.107, 0.1821, 0.9569], ["O", "8b", 0.1047, 0.6134, 0.347], ["O", "8b", 0.1103, 0.1165, 0.4157], ["O", "8b", 0.133, 0.3444, 0.3706], ["O", "8b", 0.1459, 0.835, 0.3892]], "relaxed_in": "r²SCAN", "starting_structure": "a measured one from the Crystallography Open Database"}, "values": {"plasma_frequency_eV": 0.38, "rms_fermi_velocity_1e5_m_per_s": 0.8, "resistivity_times_mean_free_path_1e-16_ohm_m2": 324, "lowest_plasma_frequency_eV": 0.37, "highest_plasma_frequency_eV": 0.39, "resistivity_times_mean_free_path_along_best_axis_1e-16_ohm_m2": 308, "resistivity_times_mean_free_path_along_worst_axis_1e-16_ohm_m2": 332, "spin_polarisation_of_current_percent": 94}, "ground_state": {"method": "r²SCAN", "program": "dft", "energy_above_hull_meV_per_atom": 1, "magnetic_order": "ferromagnetic", "kind_of_order_is_decided_in_this_method": false}, "notes_on_the_results": {"notes": ["The plasma frequency is 0.39 eV in the ab plane and 0.37 along c, with a root mean square of 0.38.", "The resistivity times λ is 332 × 10⁻¹⁶ Ω m² in the ab plane and 308 along c, with a harmonic mean of 324.", "The mean plasma frequency is 0.37 eV for the majority spin and 0.07 eV for the minority spin, which add in squares. In these sums the two spins have 0.11 and 0.00 states per eV and atom. With one relaxation time, the current's spin polarisation is 94%, in favour of the majority spin.", "The remaining notes are on the crystal's structure and ground state.", "The magnetic order is undecided, since the lowest states are too close to rank with confidence.", "The ground state's Fermi level lies about 0.3 eV above a gap of about 2.1 eV, with 4 electrons between them for every 78 atoms."]}, "run_times": {"this_property": ["r²SCAN single point with band energies, 7 runs (78 atoms, 128 k-points, spin-polarised): from 2.9 min (bands at 14 k-points) to 23 min (bands at 160 k-points) on 16 vCPUs, summing to 74 min.", "BoltzTraP2, band interpolation and Boltzmann transport, 3 runs (78 atoms, 26 bands): from 3 s (87 irreducible k-points) to 6 s (34 irreducible k-points) on 4 vCPUs (AMD EPYC), summing to 14 s.", "Together these used 20 vCPU-hours."]}}